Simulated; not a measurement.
{"formula": "ZnGa2Se3S", "space_group": "P1", "property": "phonon spectrum", "method": {"name": "harmonic phonons by finite displacements in r²SCAN", "program": "The DFT code for the forces and phonopy 4.13 for the dynamical matrices, with our own scripts for the force constants, their interpolation and the sums", "known_error": "In our tests of r²SCAN on insulators without moments, the highest optical frequency at Γ, without any longitudinal shift, was typically 1.3% from the measured one (91 crystals) and the entropy at 298 K 1.2% (62), with nine in ten within about 6 and 4%, but one soft polar mode was 30% too low. Those tests had phonopy's usual interpolation, and not this one, which hasn't been tested against measurement. It's least sure for the softest sound waves, which it can make too stiff or too soft, and so for the displacements, above all in layers, chains or molecules."}, "notes": ["The force constants are from frozen waves at 8 distinct wavevectors, on a superlattice that is at least 10 Å across.", "The LO–TO splitting is from Born charges and ε∞ found by perturbation theory with r²SCAN.", "The optical frequencies at Γ are without the shift of the longitudinal modes.", "The sums over the modes are given whether or not the crystal survives to each temperature, and leave out anharmonicity and thermal expansion.", "An instability between the calculated wavevectors could be missed, as could a weak one to a uniform strain.", "The Debye temperature is that of a Debye spectrum with the same mean frequency, and can lie far from the usual one, which rests on the sound waves.", "Wavevectors q are in the reciprocal axes of the conventional cell.", "The remaining notes are on the crystal's structure and ground state.", "The gap in r²SCAN is typically 20 to 30% too narrow, by our tests."], "values": {"has_imaginary_modes": false, "highest_frequency_cm-1": 361, "optical_frequencies_at_gamma_cm-1": [85, 90, 97, 109, 117, 134, 166, 194, 197, 210, 219, 234, 238, 250, 253, 256, 320, 335], "highest_longitudinal_frequency_at_gamma_cm-1": 361, "frequencies_at_zone_boundary_cm-1": {"q = (1/2, 0, 1/2)": [50, 68, 80, 89, 92, 96, 100, 116, 130, 166, 176, 200, 208, 210, 233, 240, 245, 263, 273, 322, 353], "q = (0, 1/2, 0)": [50, 68, 81, 89, 93, 95, 99, 114, 133, 160, 184, 201, 203, 213, 235, 242, 246, 263, 268, 332, 342], "q = (1/2, 1/2, 0)": [51, 58, 71, 73, 78, 81, 100, 108, 150, 182, 191, 201, 203, 212, 236, 244, 251, 260, 268, 320, 340], "q = (1/2, 1/2, 1/2)": [53, 60, 64, 69, 73, 91, 97, 124, 134, 177, 195, 199, 213, 218, 236, 243, 250, 253, 262, 326, 341], "q = (0, 1/2, 1/2)": [53, 69, 76, 85, 89, 96, 110, 112, 131, 162, 180, 201, 206, 213, 235, 246, 249, 261, 266, 331, 340], "q = (1/2, 0, 0)": [55, 69, 76, 87, 88, 96, 102, 114, 133, 162, 179, 196, 211, 214, 238, 243, 250, 256, 276, 325, 342], "q = (0, 0, 1/2)": [65, 68, 73, 78, 83, 93, 95, 104, 120, 159, 194, 199, 211, 213, 236, 243, 258, 262, 277, 323, 350]}, "dispersion_cm-1": {"(ζ, 0, 0)": {"ζ = 0": [0, 0, 0, 86, 90, 97, 109, 117, 136, 166, 197, 199, 210, 219, 237, 242, 251, 255, 280, 324, 339], "ζ = 1/8*": [19, 25, 32, 87, 90, 95, 108, 115, 135, 166, 194, 201, 208, 219, 237, 242, 251, 255, 279, 324, 340], "ζ = 1/4*": [37, 46, 60, 84, 90, 97, 104, 113, 134, 165, 189, 200, 206, 219, 238, 243, 250, 256, 277, 324, 341], "ζ = 3/8*": [50, 62, 77, 81, 90, 98, 101, 113, 133, 163, 183, 197, 209, 216, 238, 244, 249, 256, 276, 325, 342], "ζ = 1/2": [55, 69, 76, 87, 88, 96, 102, 114, 133, 162, 179, 196, 211, 214, 238, 243, 250, 256, 276, 325, 342]}, "(0, ζ, 0)": {"ζ = 0": [0, 0, 0, 85, 91, 97, 109, 117, 135, 166, 194, 201, 210, 219, 235, 243, 253, 255, 266, 330, 346], "ζ = 1/8*": [19, 25, 34, 85, 91, 95, 108, 114, 135, 165, 193, 201, 210, 218, 234, 242, 251, 258, 267, 330, 345], "ζ = 1/4*": [35, 47, 64, 82, 91, 96, 106, 110, 135, 164, 190, 200, 208, 216, 234, 242, 248, 261, 267, 331, 344], "ζ = 3/8*": [47, 62, 79, 84, 90, 96, 103, 111, 134, 161, 186, 200, 205, 214, 235, 242, 247, 263, 268, 332, 343], "ζ = 1/2": [50, 68, 81, 89, 93, 95, 99, 114, 133, 160, 184, 201, 203, 213, 235, 242, 246, 263, 268, 332, 342]}, "(0, 0, ζ)": {"ζ = 0": [0, 0, 0, 85, 90, 97, 109, 117, 139, 168, 194, 197, 211, 221, 238, 244, 251, 253, 268, 321, 351], "ζ = 1/8*": [21, 21, 30, 85, 89, 95, 107, 115, 137, 168, 194, 198, 209, 220, 238, 244, 253, 255, 269, 321, 351], "ζ = 1/4*": [40, 40, 59, 84, 87, 92, 101, 109, 132, 166, 195, 200, 207, 218, 237, 244, 255, 258, 272, 322, 350], "ζ = 3/8*": [56, 57, 79, 82, 83, 89, 95, 104, 125, 162, 195, 200, 208, 215, 237, 243, 257, 261, 275, 323, 350], "ζ = 1/2": [65, 68, 73, 78, 83, 93, 95, 104, 120, 159, 194, 199, 211, 213, 236, 243, 258, 262, 277, 323, 350]}}, "density_of_states": {"bin_width_cm-1": 20, "percent_of_modes": [0, 1, 6, 10, 14, 7, 4, 1, 5, 8, 11, 5, 12, 7, 0, 0, 6, 4]}, "mean_frequency_cm-1": 176, "mean_frequency_by_element_cm-1": {"Zn": 144, "Ga": 179, "Se": 156, "S": 259}, "debye_temperature_of_the_mean_frequency_K": 337, "widest_gap_cm-1": 38, "branch_groups": [{"branches": 9, "range_cm-1": [0, 152], "kinetic_energy_percent": {"Se": 47, "Ga": 30, "Zn": 17}}, {"branches": 5, "range_cm-1": [159, 224], "kinetic_energy_percent": {"Se": 57, "Zn": 24, "Ga": 10}}, {"branches": 5, "range_cm-1": [233, 282], "kinetic_energy_percent": {"Ga": 48, "Se": 38}}, {"branches": 2, "range_cm-1": [320, 361], "kinetic_energy_percent": {"S": 77, "Ga": 20}}], "zero_point_energy_meV_per_atom": 32.7, "vibrational_free_energy_meV_per_atom": {"50 K": 32, "100 K": 28, "200 K": 9, "298 K": -21, "600 K": -156, "1000 K": -393}, "vibrational_entropy_J_per_K_mol_atoms": {"50 K": 4.1, "100 K": 11.8, "200 K": 24.7, "298 K": 33.7, "600 K": 50.4, "1000 K": 63.0}, "isochoric_heat_capacity_J_per_K_mol_atoms": {"50 K": 7.4, "100 K": 15.2, "200 K": 21.4, "298 K": 23.2, "600 K": 24.5, "1000 K": 24.8}, "isochoric_specific_heat_at_298_K_J_per_g_K": 0.343, "mean_on_site_force_constant_N_per_m": {"Zn": 98, "Ga": 164, "Se": 138, "S": 143}, "rms_displacement_along_one_axis_at_298_K_Å": {"Zn": 0.11, "Ga": 0.099, "Se": 0.097, "S": 0.099}, "rms_displacement_along_one_axis_at_0_K_Å": {"Zn": 0.048, "Ga": 0.044, "Se": 0.043, "S": 0.052}, "rms_displacement_by_axis_at_298_K_Å": {"Zn": {"a": 0.109, "b": 0.108, "c": 0.112}, "Ga": {"a": 0.1, "b": 0.101, "c": 0.097}, "Se": {"a": 0.097, "b": 0.098, "c": 0.098}, "S": {"a": 0.101, "b": 0.098, "c": 0.094}}}, "structure": {"cell": {"a": 5.497, "b": 5.516, "c": 6.636, "alpha": 114.56, "beta": 113.7, "gamma": 90.62}, "sites": [["Zn", "1a", 0, 0, 0], ["Ga", "1a", 0.5117, 0.5116, 0.0023], ["Ga", "1a", 0.7547, 0.2665, 0.51], ["Se", "1a", 0.1374, 0.1189, 0.7362], ["Se", "1a", 0.3802, 0.8766, 0.2702], ["Se", "1a", 0.8995, 0.4077, 0.2699], ["S", "1a", 0.6274, 0.6269, 0.7513]], "relaxed_in": "r²SCAN", "starting_structure": "a calculated one from the Open Quantum Materials Database"}, "ground_state": {"method": "r²SCAN", "program": "dft", "energy_above_hull_meV_per_atom": 4, "magnetic_order": "none"}, "notes_on_the_results": {"notes": ["For the interpolation, each force constant, apart from the dipoles' part, which is summed by Ewald's method, is shared among its pair's periodic images, with weights that fall as the seventh power of their distance, and the shares are then adjusted to meet Born and Huang's conditions of rotational invariance and zero stress. That leaves the modes at the superlattice's own wavevectors as they were calculated.", "The zone's boundary is listed only where a wave doubles the cell. The softest mode there has 52% of its kinetic energy on Se, 32% on Ga and 14% on Zn.", "The dispersion's lines are in the reciprocal axes of the conventional cell, and run from Γ up to the wave that doubles the primitive cell. A point with * is interpolated, which is least sure for the lowest branches, and can make a real mode imaginary, or an imaginary one real. At ζ = 0 the longitudinal modes have their shift for that direction."]}, "run_times": {"this_property": ["r²SCAN single point, 43 runs (7 atoms, 192 k-points): 20 to 34 s each on 4 vCPUs (AMD EPYC), summing to 19 min.", "r²SCAN single point, 147 runs (14 atoms, 96 k-points): 10 to 29 s each on 16 vCPUs (AMD EPYC), summing to 43 min.", "r²SCAN DFPT permittivity and Born charges with their ground state (7 atoms, 100 k-points, further k-points of its own for the field's response): 53 s on 16 vCPUs (AMD EPYC).", "phonopy, phonon spectrum and thermal properties from given force constants (7 atoms): 3 s on 4 vCPUs (AMD EPYC).", "phonopy, phonon spectrum and thermal properties from given force constants (7 atoms): 15 s on 1 vCPU (Intel Xeon).", "phonopy, phonon density of states from given force constants (7 atoms): 6 s on 1 vCPU (Intel Xeon).", "phonopy, phonon dispersion from given force constants (7 atoms): 1 s on 1 vCPU (Intel Xeon).", "Together these used 13 vCPU-hours."]}}